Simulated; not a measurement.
{"formula": "PbSe", "space_group": "Fm-3m", "property": "refractive index and optical absorption", "method": {"name": "r²SCAN with spin–orbit coupling, by independent particles, with the shift that would give HSE06's gap without the coupling, and without excitons, local fields or phonons", "program": "dft"}, "notes": ["Optical spectrum by independent particles, in the DFT code with r²SCAN and spin–orbit coupling, on the structure that r²SCAN+rVV10 relaxed, without excitons, local fields or phonons. Each transition is smeared by 0.1 eV, which limits how well an onset is placed.", "The remaining notes are on the crystal's structure and ground state.", "Without spin–orbit coupling, the gap in r²SCAN+rVV10 of a compound of Pb, Bi or Po can be far wider than the real one, as it is in PbTe and Bi₂Te₃.", "With spin–orbit coupling a gap in r²SCAN+rVV10 is usually too narrow, so it needn't be nearer the real one than the gap without."], "caution": "Some of these results are doubtful; see the notes after them.", "structure": {"cell": {"a": 6.139}, "sites": [["Pb", "4a", 0, 0, 0], ["Se", "4b", 0.5, 0.5, 0.5]], "relaxed_in": "r²SCAN+rVV10", "starting_structure": "a calculated one from the Materials Project"}, "values": {"refractive_index_at_589_nm": null, "onset_of_direct_absorption_at_1_per_μm_eV": null}, "measured": ["The measured band gap is 0.145 eV, at 4.2 K, by magneto-optical Landau-level spectroscopy, on a film, taken here to be of the form with space group Fm-3m (Krizman et al., arXiv:1810.10490, 2018).", "The measured electronic permittivity is 23, from the refractive index (quoted by Egerton, thesis, 1968).", "A measured gap includes the effects of vibrations and of spin–orbit coupling, which usually narrow it, and an optical one is lower again by the exciton's binding. Where the gap is indirect, a value that isn't said to be direct or indirect may be the lowest direct gap."], "ground_state": {"method": "r²SCAN+rVV10", "program": "dft", "energy_above_hull_meV_per_atom": 0, "magnetic_order": "none"}, "notes_on_the_results": {"notes": ["Since the unshifted direct gap with the coupling is so narrow, none of the figures in these notes is given as a value.", "Every transition is moved up by 0.12 eV, which without the coupling would make the least direct gap 0.72 eV, as in HSE06. The coupling narrows r²SCAN's least direct gap by 0.55 eV, to 0.05 eV, which the shift makes 0.17 eV. It narrows r²SCAN's band gap by 0.55 eV, and the same change turns the 0.72 eV in HSE06 into 0.17 eV.", "Averaged over polarisations, absorption reaches 1 per μm (10⁴ cm⁻¹) at 0.20 eV, which is 0.03 eV above the band gap of 0.17 eV, and 10 per μm at 1.00 eV. At 589 nm (2.10 eV) it is 41 per μm.", "Up to 7 eV, the mean ε₂ has peaks of 7.3 at 0.3 eV and 38 at 2.8 eV.", "With the ions held, the mean permittivity is 28.95 in the static limit, for a long-wave index of 5.38. At 589 nm the refractive index is 5.13. That photon's energy lies above the direct gap, so the index there is the real part of a complex one, and can change fast with the wavelength. The index rises by 0.3755 from 656 to 486 nm, for an Abbe number of 11.0, which doesn't count, since the crystal absorbs at or near those wavelengths.", "Sunlight (AM1.5G) offers 69.0 mA/cm² above the band gap of 0.17 eV, of which a film 500 nm thick on a mirror, with no reflection at its front, absorbs 68.3. With only the radiative loss of a perfect absorber with that gap, the film's efficiency would be 0.8%.", "Without the coupling, by the same functional and shift, absorption would reach 1 per μm at 0.92 eV, which is 0.20 eV above its band gap of 0.72 eV; at 589 nm the absorption would be 23 per μm and the index 5.46; the film's efficiency would be 20.3%.", "The shift exceeds the unshifted direct gap with the coupling, so the strength of the absorption near the edge is uncertain. With the coupling the unshifted direct gap is under 0.15 eV. In this sum one k-point at so narrow a gap stands for its whole cell of the mesh, or is missed, so the absorption near the edge and the permittivity can be out several times over.", "The remaining notes are on the crystal's structure and ground state.", "The crystal's relaxation began in space group Pnma with 8 atoms in the primitive cell, and ended within 0.03 Å of the higher symmetry of space group Fm-3m.", "An estimate puts this formula's other structure higher. It rests on a stored DFT result in the DFT code's r²SCAN+rVV10."], "on_the_method": {"known_error": "Our tests don't cover a spectrum that fails its checks."}}, "run_times": {"this_property": ["r²SCAN single point, 2 runs (2 atoms): 1 s (9×9×9 k-mesh) and 2 s (6×6×6 k-mesh) on 4 vCPUs (AMD EPYC).", "r²SCAN single point with band energies, 2 runs (2 atoms, 7×7×7 k-mesh): 1 s (bands at 3 k-points) and 2 s (bands at 73 k-points) on 4 vCPUs (AMD EPYC).", "HSE06 single point (2 atoms, 6×6×6 k-mesh): 4 s on 16 vCPUs (AMD EPYC).", "r²SCAN+SOC single point with band energies (2 atoms, 6×6×6 k-mesh, with a search for the band edges): 7 s on 4 vCPUs (AMD EPYC).", "r²SCAN+SOC ground state and band symmetries (2 atoms, 6×6×6 k-mesh): 6 s on 16 vCPUs (AMD EPYC).", "r²SCAN+SOC single point with independent-particle optics (2 atoms, 9×9×9 k-mesh, 27×27×27 k-mesh for the optics, 24 empty bands): 42 s on 16 vCPUs (AMD EPYC).", "r²SCAN single point with independent-particle optics, 2 runs (2 atoms, 12 empty bands): 6 s (8×8×8 k-mesh) and 15 s (9×9×9 k-mesh, 27×27×27 k-mesh for the optics) on 4 vCPUs (AMD EPYC).", "Together these used 16 vCPU-minutes."]}}